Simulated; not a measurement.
{"formula": "RbOsF6", "space_group": "R-3", "property": "band gap", "method": {"name": "HSE06, without phonons or spin–orbit coupling", "program": "dft", "known_error": "In our one test on a magnet of a 4d or 5d metal HSE06's gap was about 2 eV wider than the measured one, and in 44 magnetic insulators of 3d metals it missed by 0.7 eV on average."}, "notes": ["Whether the gap is direct is judged in the zone of the magnetic cell, which is twice as large as the crystal's primitive cell and folds its bands.", "Excitations within a partly filled d shell can absorb light far below this gap.", "Spin–orbit coupling, which is left out, may change this gap.", "The remaining notes are on the crystal's structure and ground state.", "The magnetic orders were compared without spin–orbit coupling, which is strong on Os, and can change which is lowest.", "r²SCAN can choose the wrong magnetic order, or give one to a crystal that really has none."], "structure": {"cell": {"a": 7.595, "c": 7.619}, "sites": [["Rb", "3a", 0, 0, 0], ["Os", "3b", 0, 0, 0.5], ["F", "18f", 0.0575, 0.223, 0.6468]], "relaxed_in": "r²SCAN", "starting_structure": "a calculated one, made by putting other elements into a structure from the Materials Project or the Crystallography Open Database and relaxing it with the learned potential PET-OMat"}, "values": {"band_gap_eV": 3.83, "gap_type": "direct", "least_direct_gap_eV": 3.83, "band_gap_with_spin_orbit_eV": null}, "ground_state": {"method": "r²SCAN", "program": "dft", "energy_above_hull_meV_per_atom": 0, "band_gap_eV": 2.28, "band_gap_with_spin_orbit_eV": 1.82, "magnetic_order": "antiferromagnetic"}, "notes_on_the_results": {"notes": ["HSE06 with spin–orbit coupling isn't set up here for magnets. The change that the coupling makes in r²SCAN would leave a gap of 3.38 eV, but what it does to this partly filled shell there needn't hold in HSE06."]}, "run_times": {"this_property": ["HSE06 single point with band energies (16 atoms, 3×3×3 k-mesh, bands at 3 k-points, spin-polarised): 51 s on 16 vCPUs (Intel Xeon)."]}}